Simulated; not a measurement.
{"formula": "Pt8In2As", "space_group": "P4/mmm", "property": "Bader charges", "method": {"name": "r²SCAN, with Bader's analysis of the density", "program": "our DFT code", "known_error": "In our tests on over 100 crystals, our DFT code's and VASP's mean charges of an element differed by 0.01 e in the median, and by about 0.3 e at most, in perchlorates, where our DFT code's match a calculation with all the electrons."}, "notes": ["Sites are numbered by element in the order of the structure's list, and are given only where an element's atoms differ by 0.05 e or more.", "A Bader charge is not an oxidation state: in a salt it's usually smaller, and in an alloy it also counts how the atoms share the space.", "Our own script averages the atoms' charges, and gives any maximum of the density on a bond between two like atoms of a non-metal or metalloid to those atoms.", "Electrons between the atoms, as in an electride, count as an atom's unless the density has a maximum there.", "The values leave out spin–orbit coupling."], "structure": {"cell": {"a": 4.008, "c": 11.182}, "sites": [["Pt", "2e", 0, 0.5, 0.5], ["Pt", "2g", 0, 0, 0.3206], ["Pt", "4i", 0, 0.5, 0.1373], ["In", "2h", 0.5, 0.5, 0.3194], ["As", "1a", 0, 0, 0]], "relaxed_in": "r²SCAN", "starting_structure": "a calculated one from the Materials Project"}, "values": {"mean_charges_e": {"Pt": -0.35, "In": 1.17, "As": 0.44}, "charges_of_unlike_sites_e": {"Pt1": -0.38, "Pt2": -0.41, "Pt3": -0.3}, "mean_basin_volumes_Å3": {"Pt": 17.7, "In": 12.8, "As": 12.6}}, "ground_state": {"method": "r²SCAN", "program": "our DFT code", "energy_above_hull_meV_per_atom": 0, "magnetic_order": "none"}, "run_times": {"this_property": ["Our DFT code, r²SCAN single point with Bader charges (11 atoms, 486 k-points): 30 s on 4 vCPUs (AMD EPYC)."]}}